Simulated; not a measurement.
{"formula": "CaPd3V4O12", "space_group": "R-3", "property": "electric field gradients and quadrupole couplings", "method": {"name": "r²SCAN+U (U = 1 eV on V)", "program": "dft", "known_error": "In our tests on 74 crystals, none a known magnet or with a U, 83 quadrupole couplings lay typically 10% from the measured ones, but small ones can be far off, and in four salts with nearly degenerate d orbitals Fe's Mössbauer splittings were mostly 1.6 to 3 times too large."}, "notes": ["The gradients are for atoms at rest. Vzz is the tensor's principal value of largest size. A coupling is the size of eQVzz/h, for the isotope's tabulated quadrupole moment Q (Stone, IAEA, INDC(NDS)-0833, 2021). A site's number counts its element's sites in the structure's order.", "The remaining notes are on the crystal's structure and ground state.", "The measured crystal that matches it was made under high pressure, and may be only metastable at normal pressure.", "r²SCAN+U can choose the wrong magnetic order, or give one to a crystal that really has none.", "A U can give moments to a compound with one d electron that really has none, as it does the metal SrVO₃, and VO₂, whose ions really pair.", "With a U, an order of the d orbitals can distort a crystal far more than it really does."], "caution": "Some of these results are doubtful; see the notes after them.", "values": {"sites": {"Ca": {"Vzz_1e21_V_per_m2": -0.67, "asymmetry": 0.2, "isotope": "43Ca", "quadrupole_coupling_size_MHz": 0.659, "highest_NQR_line_MHz": 0.141}, "Pd": {"Vzz_1e21_V_per_m2": null}, "V1": {"Vzz_1e21_V_per_m2": 7.77, "asymmetry": 0.2, "Vzz_axis": "at 44° to its shortest bond (to O)", "isotope": "51V", "quadrupole_coupling_size_MHz": 9.77, "highest_NQR_line_MHz": 2.09}, "V2": {"Vzz_1e21_V_per_m2": 5.02, "asymmetry": 0.24, "isotope": "51V", "quadrupole_coupling_size_MHz": 6.32, "highest_NQR_line_MHz": 1.35}, "O1": {"Vzz_1e21_V_per_m2": -5.81, "asymmetry": 0.63, "isotope": "17O", "quadrupole_coupling_size_MHz": 3.6, "highest_NQR_line_MHz": 1.01}, "O2": {"Vzz_1e21_V_per_m2": -5.26, "asymmetry": 0.72, "isotope": "17O", "quadrupole_coupling_size_MHz": 3.25, "highest_NQR_line_MHz": 0.901}}}, "structure": {"cell": {"a": 10.525, "c": 6.373}, "sites": [["Ca", "3a", 0, 0, 0], ["Pd", "9e", 0.5, 0, 0], ["V", "3b", 0, 0, 0.5], ["V", "9d", 0.5, 0, 0.5], ["O", "18f", 0.0211, 0.1568, 0.6836], ["O", "18f", 0.0421, 0.2605, 0.0683]], "relaxed_in": "r²SCAN+U (U = 1 eV on V)", "starting_structure": "a measured one from the Crystallography Open Database"}, "ground_state": {"method": "r²SCAN+U", "program": "dft", "energy_above_hull_meV_per_atom": 112, "magnetic_order": "ferromagnetic"}, "notes_on_the_results": {"notes": ["In 10²¹ V/m², Vzz comes out as −21.0 (asymmetry 0.07) at Pd. That isn't given as a value, since it's what is left of large parts that cancel, on which our codes have disagreed.", "By Löwdin's projections, V1's d orbitals hold 3.14 electrons, and dxy + dx²−y² − (dxz + dyz)/2 − dz² is +0.51, with z along the axis of Vzz; V2's d orbitals hold 3.16 electrons, and dxy + dx²−y² − (dxz + dyz)/2 − dz² is +0.37, with z along the axis of Vzz. These counts move charge from anions to cations, so they compare only between sites with like neighbours, and to about 0.03 electron. A positive imbalance makes Vzz more positive, but uneven p orbitals, which aren't counted, often outweigh it.", "At Ca, O1 and O2, a coarser mesh of k-points may change the gradient by up to a quarter, or by 0.04 × 10²¹ V/m² where it is small.", "The gradients are those of the magnetic state, whose order, uneven filling of the orbitals or slight distortion can give a site a gradient or an asymmetry that the structure's symmetry forbids. Where it makes a site's atoms differ, the largest is given. Vzz runs from +3.50 to +5.02 at V2, from −21.0 to −19.3 at Pd and from −5.81 to −5.07 at O1. An NQR line leaves out the hyperfine field of that order, which would split it.", "The remaining notes are on the crystal's structure and ground state.", "The crystal's relaxation began in space group Im-3 with 20 atoms in the primitive cell, and didn't keep that symmetry.", "The electrons with a U may settle in several states, and this is the lowest that a search found in this cell.", "The crystal comes out as a metal with its U, which suits insulators: a U favours moments, and an order of charges or orbitals that would open a gap can be missed."]}, "run_times": {"this_property": ["r²SCAN+U single point with electric field gradients, 2 runs (20 atoms, spin-polarised): 2.5 min (8×8×8 k-mesh) and 4.4 min (10×10×10 k-mesh) on 16 vCPUs (AMD EPYC).", "r²SCAN+U single point (20 atoms, 8×8×8 k-mesh, spin-polarised): 2.5 min on 16 vCPUs (AMD EPYC).", "Together these used 2.5 vCPU-hours."]}}